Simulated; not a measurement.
{"step": "SiF2CH3* → CH3* + SiF2*", "face": "CsCl-type RuSi(110)", "about": "Part of a network of reactions for the thermal atomic layer deposition of RuSi on itself. The slab was cut from the crystal at rev-vdW-DF2's lattice (a = 2.931 Å), and is 6.3 Å thick, with its lowest 50% of atoms held and Ru and Si outermost. In rev-vdW-DF2 it had the lowest surface energy of 8 endings of 5 low-index faces that aren't polar, each in its smallest cell, at chemical potentials midway between those of the film's equilibria with its two neighbouring solids. In rev-vdW-DF2's tests of this slab with Cl, CO and an adatom, a finer k-mesh than the energies' moved an energy of adsorption by up to 0.03 eV (1.5%), a wider cell (where the site was the same) by 0.02 eV (1.1%), and more held layers by 0.04 eV (2.2%), where the percentages are of those energies' mean size. The film is taken to be this form of the crystal, though it may grow in another, or be amorphous.", "method": "Plane-wave PAW DFT in our DFT code. rev-vdW-DF2 made the structures and vibrations, from starts that learned potentials proposed, and r²SCAN+rVV10, optB88-vdW and RPBE are single points on those structures. optB88-vdW is close kin to rev-vdW-DF2, so their agreement shows little, and RPBE has no dispersion, so it binds large fragments too weakly. A star marks what is adsorbed. Each fragment is alone in its cell on a clean face, where a film that grows is crowded and rough. Energies are electronic, with no zero-point energy unless they say so. The slab is Ru32Si32, with its lowest 32 atoms held, in a cell of 0.97 nm² by 25 Å, with a dipole correction. Its k-mesh is 2×2 shifted for structures and 3×3 for energies, which are extrapolated from a Gaussian smearing of 0.2 eV. Each energy had a search for lower electronic states. rev-vdW-DF2's also tested for a magnet, and the other methods have spin only where it found one. Wavenumbers are with the slab held still, so by the reduced mass the stretch of a bond to one of its atoms is too low, by up to about half where that atom is much the lighter. Reactants and products are each at their lowest found, and apart, from runs that aren't among those timed here. Atoms count as bonded within 1.22 times the sum of their covalent radii plus 0.1 Å, and hollows of different stacking aren't told apart.", "search": "The learned potential PET-MAD began 18 scans and 40 guesses with the bonds half made, and refined the lowest, which it also tried at 24 other places. Another learned potential climbed from 32 copies of the lowest tops. DFT tried 1 of the lowest paths, and a lower one may exist. Moves between sites and conformers are taken to be faster than the step. One calculator jumped between all these structures, which is the likely cause of any warning on its trajectory's energy.", "known_errors": ["Against 15 barriers of small molecules on Ru, Rh, Ir and NiAl, derived from measurements (three are those of functionals that match molecular beams, one of them RPBE), the mean absolute error was 0.41 eV (46% of the mean size) in rev-vdW-DF2, 0.50 (55%) in r²SCAN+rVV10, 0.35 (39%) in optB88-vdW and 0.16 (18%) in RPBE. On average rev-vdW-DF2 put the 7 from the gas 0.56 eV (77%) too low, the 5 splittings on the surface 0.29 eV (31%) too low and the 3 recombinations 0.28 eV (22%) too high. In rev-vdW-DF2, 29 differences between them of over 0.2 eV (0.87 on average) were 58% off, and 86% had the right sign. So rev-vdW-DF2 missed our pass mark (0.2 eV and 25%, with differences under 50% off and 85% right in sign). RPBE met it. Trends between faces are barely tested. No measured case had a halogen, a precursor or a large ligand, or was on Mo or a silicide.", "A random 162 steps were searched again on PET-MAD alone, about three times as hard and from another seed. In rev-vdW-DF2 its top was over 0.1 eV lower (about 14% of a typical barrier) in 24, and that much higher in 11. Only 10 of the lower ones were converged saddles that lead to the products, and those were at most 0.5 eV lower.", "As a test of the program alone, VASP made r²SCAN+rVV10 single points on the same structures for 1099 steps of smaller fragments without spin. Its barriers differed from our DFT code's by a mean 0.004 eV (0.6% of their mean size), and by at most 0.03."], "outcome": "The top is a saddle that was converged on DFT's forces, with a negative curvature along its mode. DFT relaxations from its two sides gave the structures before and after it. Those could stop at 0.05 eV/Å, so either may be a shelf and no true minimum. The C–Si distance is already 2.53 Å in the minimum before this saddle, which is past what counts as a bond. DFT also followed that first stretch, and its top lies 0.25 eV lower in rev-vdW-DF2, though that is no converged saddle.", "top_above_the_reactants_eV": {"rev-vdW-DF2": 0.98, "r²SCAN+rVV10": 1.08, "optB88-vdW": 1.06, "RPBE": 1.18, "range": "0.20 eV, 19% of their mean size (0.10 eV without RPBE)"}, "reaction_energy_eV": {"rev-vdW-DF2": 0.53, "r²SCAN+rVV10": 0.65, "optB88-vdW": 0.62, "RPBE": 0.68, "range": "0.15 eV, 24% of their mean size (0.12 eV without RPBE)", "signs": "agree"}, "rates": {"about": "By transition-state theory, at kT/h over the highest in free energy of the top and the two sides, with no tunnelling, diffusion or count of equivalent paths. Where two fragments meet, a constant is per site, and is to be multiplied by both coverages. The adsorbate's atoms vibrate harmonically on a rigid slab, with imaginary modes and those under 50 cm⁻¹ raised to that, which understates the entropy of what is loosely bound.", "°C": [200, 300, 400], "forward": {"rev-vdW-DF2_zero_point_change_to_the_top_eV": -0.03, "rev-vdW-DF2_prefactor_over_the_top_at_300_°C_per_s": "1.8e+12", "log10_rate_constant_per_s": {"rev-vdW-DF2": [2.1, 3.9, 5.2], "r²SCAN+rVV10": [1.0, 3.0, 4.4], "optB88-vdW": [1.2, 3.2, 4.6], "RPBE": [0.0, 2.2, 3.7], "range": [2.1, 1.7, 1.5], "range_without_RPBE": [1.1, 0.9, 0.8]}}, "backward": {"rev-vdW-DF2_zero_point_change_to_the_top_eV": 0.0, "rev-vdW-DF2_prefactor_over_the_top_at_300_°C_per_s": "8.9e+11", "log10_rate_constant_per_s": {"rev-vdW-DF2": [7.1, 8.0, 8.6], "r²SCAN+rVV10": [7.3, 8.1, 8.7], "optB88-vdW": [7.2, 8.1, 8.6], "RPBE": [6.6, 7.5, 8.2], "range": [0.7, 0.6, 0.5], "range_without_RPBE": [0.2, 0.1, 0.1]}}}, "in_rev-vdW-DF2": {"apart": {"SiF2CH3*": "Si to 1 Ru", "CH3*": "C to 1 Ru", "SiF2*": "Si to 2 Ru and 2 Si"}, "along_the_path": {"before": {"eV_against_the_top_on_the_structures_mesh": -0.25, "parting_C1–Si5_Å": 2.53, "bonded": "C to 1 Ru; Si to 2 Ru and 2 Si"}, "top": {"eV_against_the_top_on_the_structures_mesh": 0.0, "parting_C1–Si5_Å": 2.87, "bonded": "C to 1 Ru; Si to 1 Ru"}, "after": {"eV_against_the_top_on_the_structures_mesh": -0.45, "parting_C1–Si5_Å": 4.55, "bonded": "C to 1 Ru; Si to 2 Ru and 2 Si"}}, "at_the_top": {"bonds_to_the_slab_Å": {"C1–Ru(s)": [2.23], "Si5–Ru(s)": [2.24]}, "own_bonds_Å": {"C1–H2": 1.1, "C1–H3": 1.1, "C1–H4": 1.1, "Si5–F6": 1.6, "Si5–F7": 1.6}, "bader_charge_e": 0.04, "bader_charges_e": {"C1": -0.28, "H2": 0.0, "H3": 0.01, "H4": 0.01, "Si5": 2.0, "F6": -0.85, "F7": -0.85}, "work_function_eV": {"clean": 5.14, "with_it": 5.23}, "d_band_centre_of_the_bonded_atoms_when_clean_eV": -1.33, "largest_move_of_a_slab_atom_Å": 0.16, "wavenumbers_cm-1": "39i 44 82 95 135 175 208 237 249 378 386 655 701 842 864 1158 1407 1423 2915 2979 3037", "structure_Å": "C1 0.00 0.00 2.19; H2 0.63 0.90 2.30; H3 -0.94 0.22 2.71; H4 0.54 -0.81 2.70; Si5 -1.66 -2.34 2.14; F6 -2.59 -1.51 3.14; F7 -0.56 -2.94 3.14; Ru(s) -0.25 -0.35 0.01; Ru(s) -1.98 -2.80 -0.03"}}, "run_times": ["a search for a fragment's poses with the learned potential PET-MAD (71 atoms): 400 s on 16 vCPUs (Intel Xeon).", "a search for a step's saddles with the learned potential PET-MAD (71 atoms): 1,060 s on 16 vCPUs (AMD EPYC).", "rev-vdW-DF2 search for a saddle and its ends in our DFT code, with the learned potential PET-MAD choosing the steps, 2 runs (71 atoms): 282 to 1,261 s each on 16 vCPUs (AMD EPYC, Intel Xeon).", "rev-vdW-DF2 relaxation of a slab in our DFT code (64 atoms): 22 s on 16 vCPUs (AMD EPYC).", "rev-vdW-DF2 single point on a slab in our DFT code, with a search for lower electronic states, 3 runs (64 to 71 atoms): 13 to 213 s each on 16 vCPUs (AMD EPYC).", "r²SCAN+rVV10 single point on a slab in our DFT code, with a search for lower electronic states, 2 runs (64 to 71 atoms): 79 to 111 s each on 16 vCPUs (AMD EPYC).", "optB88-vdW single point on a slab in our DFT code, with a search for lower electronic states, 2 runs (64 to 71 atoms): 22 to 36 s each on 16 vCPUs (AMD EPYC).", "RPBE single point on a slab in our DFT code, with a search for lower electronic states, 2 runs (64 to 71 atoms): 19 to 34 s each on 16 vCPUs (AMD EPYC).", "searches for saddles and their ends with a learned potential, and not DFT (71 atoms): 33 s on one shared H100.", "rev-vdW-DF2 force constants of an adsorbate by finite differences in our DFT code, 2 runs (71 atoms): 186 to 527 s each on 16 vCPUs (AMD EPYC, Intel Xeon)."]}